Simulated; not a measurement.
{"formula": "TlI2Br6", "space_group": "C2/c", "property": "orbital make-up of the electronic states", "method": {"name": "r²SCAN+rVV10, with Löwdin's projections of the states", "program": "our DFT code", "known_error": "In our tests on 61 crystals, our DFT code and VASP agreed within 0.05 eV on a centre and 1 point on a share nine times in ten, but another choice of orbitals often changes a share by 10 to 60% of itself, and typically moves a centre by 0.1 eV, or by 0.3 for an early metal's d and 0.7 for a metal's p."}, "notes": ["Our DFT code projects the states on free atoms' orbitals, made orthogonal by Löwdin's method, and our own script averages over energy, so counts and shares are approximate.", "A shell's centre is the mean energy of the middle 80% of its filled states, over all its element's atoms, and its marks are the means around their 10% and 90% points. Its count includes its share of the bonds, so a formally empty shell has one too.", "Energies are from the Fermi level, and states are counted down to −17 eV. A shell may have gaps between its marks, so its centre is a mean and needn't be a level. Weight in a distant band can pull a mark far out, and the centre too.", "Densities of states are of both spins, and are converged to about 5%, except beside narrow peaks and in dips. Those at the Fermi level are averaged over about 0.1 eV, so beside a steep edge they take in its tail.", "The rest of the states lies in shells that aren't named, such as most elements' outer s, or in no orbital, as between the atoms.", "These states are calculated without spin–orbit coupling, which would split Br 4p, I 5p and Tl 6p."], "caution": "The crystal's structure or ground state is in some doubt; see the notes after the results.", "values": {"filled_shells": {"Tl 6s": {"electrons_per_atom": 1.2, "centre_eV": -6.23, "lower_mark_eV": -10.9, "upper_mark_eV": -5.1}, "Tl 6p": {"electrons_per_atom": 1.4, "centre_eV": null, "lower_mark_eV": null, "upper_mark_eV": -2.3}, "I 5p": {"electrons_per_atom": 4.6, "centre_eV": -2.31, "lower_mark_eV": -4.9, "upper_mark_eV": -0.4}, "Br 4p": {"electrons_per_atom": 5.2, "centre_eV": -1.95, "lower_mark_eV": -4.3, "upper_mark_eV": -0.7}}, "states_at_the_fermi_level_per_eV_per_atom": 0.32, "mean_states_per_eV_per_atom_in_ranges_from_the_fermi_level": {"−1.5 to 0 eV": 1.23, "−0.3 to 0 eV": 0.57, "0 to 0.3 eV": 0.35, "0 to 1.5 eV": 0.14}, "shares_at_the_fermi_level_percent": {"I 5p": 53, "Br 4p": 47, "the rest": 1}, "states_at_the_fermi_level_per_eV_per_atom_of_its_element": {"Tl 6s": 0.002, "Tl 6p": 0.003, "I 5p": 0.77, "Br 4p": 0.23}}, "structure": {"cell": {"a": 13.15, "b": 15.648, "c": 6.288, "beta": 97.57}, "sites": [["Tl", "4e", 0, 0.0796, 0.25], ["I", "8f", 0.1325, 0.3158, 0.4027], ["Br", "8f", 0.1356, 0.4286, 0.7006], ["Br", "8f", 0.1237, 0.0603, 0.615], ["Br", "8f", 0.1279, 0.1939, 0.0762]], "relaxed_in": "r²SCAN+rVV10", "starting_structure": "a calculated one from the Alexandria database"}, "ground_state": {"method": "r²SCAN+rVV10", "program": "our DFT code", "energy_above_hull_meV_per_atom": 52, "magnetic_order": "none"}, "notes_on_the_results": {"notes": ["Part of Tl 6p lies far down, among the s bands, which pull its lower mark down to −14.8 eV, and can pull its centre too, which comes out at −6.85 eV, so neither is given as a value.", "Within 1.5 eV of the Fermi level the density of states, per eV and atom and averaged over about 0.1 eV, is highest (2.03) at −1.25 eV. It stays above half of that from −2.38 to −0.78 eV, which reaches beyond those 1.5 eV. Unaveraged, it is under 0.002, as in a gap or a very light band, from about +0.37 to +1.32 eV.", "The remaining notes are on the crystal's structure and ground state.", "The crystal's relaxation moved far from the starting structure.", "In our runs, under 1% of the halogen-rich crystals that began from a measured structure were metals without moments. So the real crystal may distort, split its valences or take moments, and have a gap, though HSE06 seldom opened one in such a metal's own structure."]}, "run_times": {"this_property": ["Our DFT code, r²SCAN+rVV10 single point with density of states (18 atoms, 96 k-points, 539-point k-mesh for the density of states): 2.4 min on 16 vCPUs (Intel Xeon)."]}}